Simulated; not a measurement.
{"formula": "C12H10CuN4O11", "space_group": "P-1", "property": "orbital make-up of the electronic states", "method": {"name": "r²SCAN+rVV10, with Löwdin's projections of the states", "program": "our DFT code", "known_error": "In our tests on 61 crystals, our DFT code and VASP agreed within 0.05 eV on a centre and 1 point on a share nine times in ten, but another choice of orbitals often changes a share by 10 to 60% of itself, and typically moves a centre by 0.1 eV, or by 0.3 for an early metal's d and 0.7 for a metal's p."}, "notes": ["Our DFT code projects the states on free atoms' orbitals, made orthogonal by Löwdin's method, and our own script averages over energy, so counts and shares are approximate.", "A shell's centre is the mean energy of the middle 80% of its filled states, over all its element's atoms, and its marks are the means around their 10% and 90% points. Its count includes its share of the bonds, so a formally empty shell has one too.", "What a shell has below the lowest energy that is counted, as in the 2s bands of N, O and F, is left out, so its count can be short.", "Energies are from the valence-band top, and states are counted down to −12 eV. A shell may have gaps between its marks, so its centre is a mean and needn't be a level. Weight in a distant band can pull a mark far out, and the centre too.", "The shares of the highest filled and the lowest empty state are means over any states that are degenerate with them. Those within 0.3 eV can differ, since a flatter band nearby can outweigh that state.", "The rest of the states lies in shells that aren't named, such as most elements' outer s, or in no orbital, as between the atoms. Most metals' empty p shells aren't projected on, so their neighbours' counts and shares take in part of that weight.", "The remaining notes are on the crystal's structure and ground state.", "Without a U, the gap in r²SCAN+rVV10 of a compound with moments on an open d shell can be several times too narrow.", "r²SCAN+rVV10 can choose the wrong magnetic order, or give one to a crystal that really has none."], "caution": "The crystal's structure or ground state is in some doubt; see the notes after the results.", "values": {"filled_shells": {"Cu 3d": {"electrons_per_atom": 9.2, "centre_eV": -2.09, "lower_mark_eV": -4.4, "upper_mark_eV": -0.6}, "C 2p": {"electrons_per_atom": 2.4, "centre_eV": -5.3, "lower_mark_eV": -9.0, "upper_mark_eV": -1.8}, "O 2p": {"electrons_per_atom": 4.6, "centre_eV": -3.95, "lower_mark_eV": -8.6, "upper_mark_eV": -1.2}, "N 2p": {"electrons_per_atom": 2.6, "centre_eV": -6.28, "lower_mark_eV": -9.1, "upper_mark_eV": -2.3}, "H 1s": {"electrons_per_atom": 0.5, "centre_eV": -6.59, "lower_mark_eV": -10.0, "upper_mark_eV": -3.8}}, "shares_within_0.3_eV_of_the_valence_band_top_percent": {"O 2p": 50, "Cu 3d": 34, "N 2p": 9, "C 2p": 2, "H 1s": 1, "the rest": 5}, "shares_within_0.3_eV_of_the_conduction_band_bottom_percent": {"Cu 3d": 55, "O 2p": 15, "N 2p": 15, "C 2p": 7, "H 1s": 1, "the rest": 7}, "shares_of_the_highest_filled_state_percent": {"O 2p": 49, "Cu 3d": 26, "N 2p": 15, "C 2p": 4, "H 1s": 1, "the rest": 6}, "shares_of_the_lowest_empty_state_percent": {"Cu 3d": 59, "O 2p": 16, "N 2p": 14, "C 2p": 3, "H 1s": 1, "the rest": 8}, "other_spins_edge_below_the_valence_band_top_eV": 0.0, "other_spins_edge_above_the_conduction_band_bottom_eV": 0.28, "top_and_bottom_have_opposite_spins": true}, "structure": {"cell": {"a": 6.169, "b": 9.657, "c": 13.549, "alpha": 76.59, "beta": 82.87, "gamma": 80.03}, "sites": [["Cu", "2i", 0.2226, 0.3732, 0.2902], ["C", "2i", 0.0281, 0.9078, 0.8392], ["C", "2i", 0.09, 0.1608, 0.2107], ["C", "2i", 0.1371, 0.6206, 0.8375], ["C", "2i", 0.2072, 0.8275, 0.8892], ["C", "2i", 0.2805, 0.0878, 0.2669], ["C", "2i", 0.2632, 0.6819, 0.8889], ["C", "2i", 0.3383, 0.9021, 0.94], ["C", "2i", 0.3703, 0.9448, 0.2718], ["C", "2i", 0.3557, 0.2673, 0.6671], ["C", "2i", 0.3634, 0.0272, 0.6218], ["C", "2i", 0.4491, 0.113, 0.6721], ["C", "2i", 0.4607, 0.8845, 0.6311], ["O", "2i", 0.038, 0.5847, 0.5859], ["O", "2i", 0.0667, 0.8108, 0.5285], ["O", "2i", 0.1045, 0.579, 0.2459], ["O", "2i", 0.1626, 0.7655, 0.1277], ["O", "2i", 0.2291, 0.3215, 0.5925], ["O", "2i", 0.2671, 0.024, 0.9531], ["O", "2i", 0.2701, 0.6491, 0.456], ["O", "2i", 0.3571, 0.5564, 0.1216], ["O", "2i", 0.4446, 0.4278, 0.3631], ["O", "2i", 0.4001, 0.3327, 0.7275], ["O", "2i", 0.4694, 0.1704, 0.0365], ["N", "2i", 0.0348, 0.3021, 0.2109], ["N", "2i", 0.1263, 0.6846, 0.5219], ["N", "2i", 0.2119, 0.636, 0.1622], ["N", "2i", 0.3674, 0.1713, 0.3142], ["H", "2i", 0.0148, 0.9788, 0.1601], ["H", "2i", 0.1614, 0.4248, 0.5926], ["H", "2i", 0.1744, 0.5079, 0.8336], ["H", "2i", 0.2236, 0.0687, 0.5767], ["H", "2i", 0.3031, 0.8776, 0.233], ["H", "2i", 0.3622, 0.4751, 0.416], ["H", "2i", 0.4004, 0.6175, 0.9281], ["H", "2i", 0.3913, 0.1128, 0.0015], ["H", "2i", 0.4003, 0.8124, 0.5943], ["H", "2i", 0.5201, 0.5063, 0.32]], "relaxed_in": "r²SCAN+rVV10", "starting_structure": "a measured one from the Crystallography Open Database"}, "ground_state": {"method": "r²SCAN+rVV10", "program": "our DFT code", "energy_above_hull_meV_per_atom": 372, "magnetic_order": "ferromagnetic", "kind_of_order_is_decided_in_this_method": false}, "notes_on_the_results": {"notes": ["The remaining notes are on the crystal's structure and ground state.", "Its volume ends 5% smaller than in the measured structure from which it began. The calculation leaves out thermal and zero-point expansion.", "The magnetic order is undecided, since the lowest states are too close to rank with confidence."]}, "run_times": {"this_property": ["Our DFT code, r²SCAN+rVV10 single point with density of states (76 atoms, 36 k-points, 270-point k-mesh for the density of states, spin-polarised): 12 min on 16 vCPUs (Intel Xeon)."]}}